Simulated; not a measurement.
{"formula": "Y5NiCu4", "space_group": "P4/mmm", "property": "orbital make-up of the electronic states", "method": {"name": "r²SCAN, with Löwdin's projections of the states", "program": "our DFT code", "known_error": "In our tests on 61 crystals, our DFT code and VASP agreed within 0.05 eV on a centre and 1 point on a share nine times in ten, but another choice of orbitals often changes a share by 10 to 60% of itself, and typically moves a centre by 0.1 eV, or by 0.3 for an early metal's d and 0.7 for a metal's p."}, "notes": ["Our DFT code projects the states on free atoms' orbitals, made orthogonal by Löwdin's method, and our own script averages over energy, so counts and shares are approximate.", "A shell's centre is the mean energy of the middle 80% of its filled states, over all its element's atoms, and its marks are the means around their 10% and 90% points. Its count includes its share of the bonds, so a formally empty shell has one too.", "Energies are from the Fermi level, and states are counted down to −12 eV, or −17 for Y 4d. A shell may have gaps between its marks, so its centre is a mean and needn't be a level. Weight in a distant band can pull a mark far out, and the centre too.", "Densities of states are of both spins, and are converged to about 5%, except beside narrow peaks and in dips. Those at the Fermi level are averaged over about 0.1 eV, so beside a steep edge they take in its tail.", "The rest of the states lies in shells that aren't named, such as most elements' outer s, or in no orbital, as between the atoms. Most metals' empty p shells aren't projected on, so their neighbours' counts and shares take in part of that weight.", "The d shell of Y is wide enough to take in part of the neighbours' states, so its weight in the filled states and at the Fermi level can be too high."], "structure": {"cell": {"a": 3.439, "c": 17.271}, "sites": [["Y", "1a", 0, 0, 0], ["Y", "2g", 0, 0, 0.2019], ["Y", "2g", 0, 0, 0.4044], ["Ni", "1d", 0.5, 0.5, 0.5], ["Cu", "2h", 0.5, 0.5, 0.1002], ["Cu", "2h", 0.5, 0.5, 0.303]], "relaxed_in": "r²SCAN", "starting_structure": "a calculated one from the Alexandria database"}, "values": {"filled_shells": {"Y 4d": {"electrons_per_atom": 2.3, "centre_eV": -2.0, "lower_mark_eV": -4.0, "upper_mark_eV": -0.3}, "Ni 3d": {"electrons_per_atom": 8.9, "centre_eV": -1.74, "lower_mark_eV": -2.3, "upper_mark_eV": -1.0}, "Cu 3d": {"electrons_per_atom": 9.7, "centre_eV": -3.17, "lower_mark_eV": -3.6, "upper_mark_eV": -2.7}}, "states_at_the_fermi_level_per_eV_per_atom": 0.63, "mean_states_per_eV_per_atom_in_ranges_from_the_fermi_level": {"−1.5 to 0 eV": 0.62, "−0.3 to 0 eV": 0.67, "0 to 0.3 eV": 0.59, "0 to 1.5 eV": 0.75}, "shares_at_the_fermi_level_percent": {"Y 4d": 59, "Ni 3d": 9, "Cu 3d": 6, "the rest": 26}, "states_at_the_fermi_level_per_eV_per_atom_of_its_element": {"Y 4d": 0.73, "Ni 3d": 0.55, "Cu 3d": 0.1}}, "ground_state": {"method": "r²SCAN", "program": "our DFT code", "energy_above_hull_meV_per_atom": 36, "magnetic_order": "none"}, "notes_on_the_results": {"notes": ["Within 1.5 eV of the Fermi level the density of states, per eV and atom and averaged over about 0.1 eV, is highest (1.39) at +0.70 eV. It stays above half of that from +0.48 to +1.18 eV. Within 1.5 eV of the Fermi level it is lowest (0.14) at +1.40 eV."]}, "run_times": {"this_property": ["Our DFT code, r²SCAN single point with density of states (10 atoms, 300 k-points, 1,444-point k-mesh for the density of states): 16 s on 16 vCPUs (AMD EPYC)."]}}